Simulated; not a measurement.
{"formula": "HfZrSnC", "space_group": "P6_3mc", "property": "band gap", "method": {"name": "HSE06, without phonons or spin–orbit coupling", "program": "dft", "known_error": "In our tests HSE06 closed several narrow gaps, of up to 0.3 eV, and an optical one of 0.75 eV. A zero can also be false where the real crystal has a lower symmetry."}, "structure": {"cell": {"a": 3.35, "c": 14.563}, "sites": [["Hf", "2b", "1/3", "2/3", 0], ["Zr", "2b", "1/3", "2/3", 0.3299], ["Sn", "2b", "1/3", "2/3", 0.664], ["C", "2a", 0, 0, 0.4182]], "relaxed_in": "r²SCAN", "starting_structure": "a calculated one from the Open Quantum Materials Database"}, "values": {"band_gap_eV": 0.0, "band_gap_with_spin_orbit_eV": null}, "ground_state": {"method": "r²SCAN", "program": "dft", "energy_above_hull_meV_per_atom": 8, "band_gap_eV": 0.0, "band_gap_with_spin_orbit_eV": 0.0, "magnetic_order": "none"}, "notes_on_the_results": {"notes": ["HSE06 with spin–orbit coupling wasn't run, since so plain a metal would have no gap with it either."]}, "run_times": {"this_property": ["HSE06 single point with band energies (8 atoms, 128 k-points, bands at 6 k-points): 42 s on 16 vCPUs (AMD EPYC)."]}}